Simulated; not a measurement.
{"formula": "Cu2ZrTeSeS", "space_group": "C2/m", "property": "band gap", "method": {"name": "HSE06, without phonons or spin–orbit coupling, but for the values that name the coupling", "program": "dft", "known_error": "In our tests on nine compounds of Cu with an early transition metal, HSE06 was usually too wide, by 0.3 eV on average, and in two such oxides of Ag it was within 0.25."}, "notes": ["HSE06's band edges were sought on its k-mesh, at points where the ground state's bands lie at or near their edges, and where its own levels pointed to a narrower gap. So a place that symmetry doesn't fix is usually taken from those bands, and is only rough.", "The change that spin–orbit coupling makes to the gap is from HSE06 made self-consistent with it.", "Coordinates of k are in the reciprocal axes of the conventional cell."], "values": {"band_gap_eV": 0.75, "gap_type": "indirect", "valence_top_at": "Γ", "conduction_bottom_at": "zone-boundary point k = (0, 0, 0.5)", "least_direct_gap_eV": 1.0, "least_direct_gap_at": "near k = (0.27, 0, 0.1)", "band_gap_with_spin_orbit_eV": 0.69, "least_direct_gap_with_spin_orbit_eV": 0.95}, "structure": {"cell": {"a": 19.474, "b": 3.951, "c": 7.251, "beta": 99.82}, "sites": [["Cu", "4i", 0.0435, 0, 0.1631], ["Cu", "4i", 0.289, 0, 0.5767], ["Zr", "4i", 0.3622, 0, 0.9545], ["Te", "4i", 0.2511, 0, 0.2196], ["Se", "4i", 0.4162, 0, 0.6553], ["S", "4i", 0.0787, 0, 0.869]], "relaxed_in": "r²SCAN", "starting_structure": "a calculated one from the Open Quantum Materials Database"}, "ground_state": {"method": "r²SCAN", "program": "dft", "energy_above_hull_meV_per_atom": 33, "band_gap_eV": 0.33, "band_gap_with_spin_orbit_eV": 0.29, "magnetic_order": "none"}, "run_times": {"this_property": ["HSE06 single point with band energies, 2 runs (12 atoms): 20 s (15 k-points, bands at 2 k-points) and 47 s (64 k-points, bands at 4 k-points) on 16 vCPUs (AMD EPYC).", "HSE06 single point (12 atoms, 64 k-points): 4.2 min on 16 vCPUs (AMD EPYC).", "HSE06+SOC single point with band energies (12 atoms, 15 k-points, bands at 2 k-points): 74 s on 32 vCPUs (AMD EPYC).", "Together these used 2.1 vCPU-hours."]}}